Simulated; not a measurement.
{"formula": "SrRhTeO6", "space_group": "P-31c", "property": "surface energy and band edges", "of": {"face": "(1 0 -1 0)", "termination": "Te (out of RhTe), with half a plane of O at 0.19 Å, half a plane of O at 1.29 Å, Rh (out of RhTe) at 1.43 Å and Sr2O4 at 2.96 Å beneath it as cut"}, "method": {"name": "r²SCAN on a slab, with HSE06 for the band edges that are marked so", "program": "dft", "known_error": "Magnets with a gap are untested, and on ten faces of other crystals ionisation energies were on average 0.8 eV too low in r²SCAN and 0.4 eV off in HSE06, and up to 1.7 and 1.1 too low."}, "notes": ["The slab was started in the crystal's magnetic order, and no other was tried at the face.", "The band edges given are the crystal's own.", "The surface stress is rough: in our test on one face of a metal, it went from 0.8 to 1.9 N/m with the mesh and the thickness.", "The moments are sizes, for each element's outermost atoms, however deep those lie. Each is within a sphere whose radius is about 0.4 of its atom's shortest bond, so a change in that bond at the face changes the value by that alone.", "The cut isn't flat, but goes round some atoms.", "The cut breaks 7.0 Sr–O (2.55 Å) and 7.0 Te–O (1.93 Å) bonds per nm², for the two new faces together.", "The slab's atoms weren't shaken in DFT, so any distortion that orders the orbitals at the face may have been missed. In our tests with a U on six faces whose ions have a choice of orbitals, shaking lowered two surface energies, by 12 and 23%.", "The slab is bare and stoichiometric. A learned potential (PET-OMat) chose its cut and starting positions, from which r²SCAN relaxed it, with its middle held. A reconstruction may have been missed.", "The values leave out spin–orbit coupling.", "The remaining notes are on the crystal's structure and ground state.", "The magnetic orders were compared without spin–orbit coupling, which is strong on Rh, and can change which is lowest.", "r²SCAN can choose the wrong magnetic order, or give one to a crystal that really has none."], "caution": "Some of these results are doubtful; see the notes after them.", "structure": {"cell": {"a": 5.209, "c": 10.8}, "sites": [["Sr", "2b", 0, 0, 0], ["Rh", "2c", "1/3", "2/3", 0.25], ["Te", "2d", "2/3", "1/3", 0.25], ["O", "12i", 0.0073, 0.3778, 0.6494]], "relaxed_in": "r²SCAN", "starting_structure": "a calculated one from the Alexandria database", "slab": {"atoms": 90, "thickness_A": 22.3, "surface_cell": {"a": 5.26, "b": 10.8, "gamma": 90.9}}}, "values": {"surface_energy_J_per_m2": 1.13, "ionisation_energy_eV": 5.59, "electron_affinity_eV": 5.27, "ionisation_energy_hse06_eV": 7.2, "electron_affinity_hse06_eV": 5.4, "work_function_eV": 5.34, "gap_at_face_eV": 0.0, "tensile_surface_stress_averaged_over_directions_N_per_m": 0.7, "outer_atoms_move_out_from_slab_middle_A": {"Te": 0.04}, "moment_within_spheres_of_topmost_atoms_μB": {"Rh": 0.53}, "their_moment_within_spheres_in_the_crystal_μB": {"Rh": 0.51}}, "ground_state": {"method": "r²SCAN", "program": "dft", "energy_above_hull_meV_per_atom": 9, "magnetic_order": "ferromagnetic", "kind_of_order_is_decided_in_this_method": false}, "notes_on_the_results": {"notes": ["The slab has next to no gap. That may be because its faces have states of their own, but also because its d or f electrons have filled other orbitals than in the crystal, so all its values are doubtful.", "HSE06 was run on a mesh that is coarse for a slab with no gap, so its band edges are less sure.", "HSE06 changes the step in potential across the face by 0.5 eV, far more than usual, so its band edges are less sure.", "The remaining notes are on the crystal's structure and ground state.", "The magnetic order is undecided, since the lowest states are too close to rank with confidence.", "The gap depends on the order: in r²SCAN and on the same k-points, another state, with opposed spins and no net moment, has a gap that is 0.10 eV wider.", "A distortion to a lower symmetry strains the crystal by up to 1.5% and shifts atoms by up to 0.04 Å, which is averaged out in the structure that is given.", "Without a U, the gap in r²SCAN of a compound with moments on an open d shell can be several times too narrow."]}, "run_times": {"this_property": ["The learned potential PET-OMat, first guess at the structure, which DFT may not use (18 atoms): 11 s on 4 vCPUs (AMD EPYC).", "The learned potential PET-OMat, screening and relaxations of candidate slabs, 4 runs: from 1.8 min (at most 96 atoms, 1 face) to 7.6 min (at most 96 atoms, 12 faces) on 16 vCPUs (AMD EPYC), summing to 18 min.", "r²SCAN relaxation in a fixed cell, 8 runs (spin-polarised, cell with vacuum): from 50 s (36 atoms, 15 k-points, 9 steps) to 6.2 min (90 atoms, 28 k-points, 7 steps) on 16 vCPUs, summing to 27 min.", "r²SCAN single point, 12 runs (spin-polarised): from 28 s (36 atoms, 8 k-points, cell with vacuum) to 6.1 min (90 atoms, 44 k-points, cell with vacuum) on 16 vCPUs (AMD EPYC), summing to 24 min.", "HSE06 single point with band energies (18 atoms, 30 k-points, bands at 5 k-points, spin-polarised): 32 s on 16 vCPUs (AMD EPYC).", "r²SCAN single point with band energies (18 atoms, 30 k-points, bands at 1 k-point, spin-polarised): 12 s on 4 vCPUs (AMD EPYC).", "r²SCAN single point with band energies, 3 runs (spin-polarised): from 27 s (18 atoms, 75 k-points, bands at 1 k-point) to 7.9 min (90 atoms, 55 k-points, bands at 22 k-points, cell with vacuum) on 16 vCPUs, summing to 12 min.", "HSE06 single point, 3 runs (8 k-points, spin-polarised, cell with vacuum): from 3.5 min (36 atoms) to 12 min (54 atoms) on 16 vCPUs (AMD EPYC), summing to 23 min.", "Together these used 28 vCPU-hours.", "These runs were for 3 cuts of its faces together."]}}